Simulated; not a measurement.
{"formula": "RbCO2N4", "space_group": "C2/c", "property": "dielectric response", "method": {"name": "r²SCAN perturbation theory, at 0 K", "program": "dft", "known_error": "In our tests against measurements, in r²SCAN, electronic permittivities of main-group and closed-shell compounds were typically 4% too high (65 crystals), and static ones under 20 were 4% off (85, mostly measured at room temperature)."}, "notes": ["The indices and the reflectance, at normal incidence, hold well below the gap and above the vibrations, and the polarisability is by Clausius and Mossotti's relation. A single permittivity is a mean over directions, and the single index and the reflectance follow from the mean electronic permittivity. The principal indices are listed lowest first, and the birefringence is their spread.", "Tensors have x along a and y in the plane of a and b, and a Born tensor is that of the atom at its site's listed position, with a row for each direction of the field. An element's sites are numbered in the structure's order.", "The listed frequencies are harmonic, at Γ and transverse, with each degenerate set given once. Stability away from Γ wasn't calculated.", "The remaining notes are on the crystal's structure and ground state.", "The gap in r²SCAN is typically 20 to 30% too narrow, by our tests."], "values": {"static_permittivity": 6.52, "electronic_permittivity": 3.02, "ionic_permittivity": 3.5, "refractive_index": 1.74, "principal_refractive_indices": [1.459, 1.599, 2.093], "birefringence": 0.634, "reflectance_below_the_gap": 0.073, "electronic_polarisability_Å3_per_formula_unit": 10.9, "static_permittivity_tensor": [[8.38, 0, 0.56], [0, 4.57, 0], [0.56, 0, 6.59]], "electronic_permittivity_tensor": [[4.05, 0, 0.79], [0, 2.56, 0], [0.79, 0, 2.45]], "born_charges_e": [{"site": "Rb1", "mean": 1.34, "tensor": [[1.39, 0, 0.1], [0, 1.48, 0], [0.03, 0, 1.16]]}, {"site": "Rb2", "mean": 1.35, "tensor": [[1.16, 0, -0.03], [0, 1.63, 0], [0.12, 0, 1.25]]}, {"site": "C", "mean": 1.1, "tensor": [[2.6, 0.56, 0.97], [-0.06, -0.36, 0.21], [0.71, 0.54, 1.06]]}, {"site": "O1", "mean": -1.02, "tensor": [[-0.82, -1.06, -0.04], [-0.07, -1.66, 0.33], [-0.16, -0.04, -0.57]]}, {"site": "O2", "mean": -1.46, "tensor": [[-2.69, 0.44, -0.95], [0.2, -0.7, 0.2], [-0.97, 0.23, -0.98]]}, {"site": "N1", "mean": -1.5, "tensor": [[-2.82, -0.76, -1.28], [-0.41, -0.74, -0.11], [-0.83, -0.23, -0.94]]}, {"site": "N2", "mean": -0.32, "tensor": [[-0.58, -0.79, 0.07], [0.62, 0.02, 0.12], [-0.35, -0.49, -0.4]]}, {"site": "N3", "mean": 2.23, "tensor": [[3.64, 1.72, 1.47], [0.26, 2.01, -0.38], [1.39, 0.15, 1.04]]}, {"site": "N4", "mean": -0.38, "tensor": [[-0.6, 0.55, -0.28], [-0.61, -0.13, -0.32], [0.14, 0.15, -0.41]]}], "infrared_active_frequencies_cm-1": [37, 41, 57, 60, 63, 79, 88, 92, 115, 122, 133, 150, 158, 165, 167, 208, 216, 369, 369, 378, 381, 529, 530, 557, 569, 759, 760, 770, 771, 890, 892, 1031, 1033, 1045, 1046, 1094, 1096, 1285, 1298, 1328, 1329, 1417, 1421, 1423, 1433], "permittivity_that_each_adds": [0.65, 0.04, 0.32, 0.02, 0.37, 0.63, 0.13, 0.24, 0.04, 0.28, 0.11, 0.06, 0.01, 0.05, 0.03, 0.01, 0.0, 0.01, 0.0, 0.0, 0.0, 0.02, 0.0, 0.05, 0.0, 0.0, 0.0, 0.0, 0.01, 0.0, 0.0, 0.0, 0.01, 0.03, 0.0, 0.0, 0.05, 0.21, 0.02, 0.0, 0.0, 0.03, 0.0, 0.02, 0.02], "other_optical_frequencies_cm-1": [43, 50, 56, 60, 77, 89, 89, 91, 109, 115, 121, 132, 134, 143, 149, 173, 219, 225, 364, 364, 418, 419, 474, 476, 667, 668, 741, 741, 773, 774, 796, 798, 833, 834, 905, 906, 1050, 1052, 1319, 1328, 1362, 1380, 1396, 1397, 1453, 1456, 1466, 1467], "highest_polar_longitudinal_frequency_cm-1": 1470}, "structure": {"cell": {"a": 9.128, "b": 11.574, "c": 9.222, "beta": 110.91}, "sites": [["Rb", "4e", 0, 0.043, 0.25], ["Rb", "4e", 0, 0.4545, 0.25], ["C", "8f", 0.0996, 0.233, 0.9559], ["O", "8f", 0.1415, 0.3823, 0.584], ["O", "8f", 0.1974, 0.2565, 0.3076], ["N", "8f", 0.0542, 0.1995, 0.5959], ["N", "8f", 0.1513, 0.3395, 0.9378], ["N", "8f", 0.1652, 0.2786, 0.624], ["N", "8f", 0.1976, 0.1437, 0.0178]], "relaxed_in": "r²SCAN", "starting_structure": "a measured one from the Crystallography Open Database"}, "ground_state": {"method": "r²SCAN", "program": "dft", "energy_above_hull_meV_per_atom": 682, "magnetic_order": "none"}, "notes_on_the_results": {"notes": ["Of the 3.50 that the ions add to the mean permittivity, 0.65 comes from the vibration at 37 cm⁻¹ (kinetic energy 87% Rb), 0.63 from that at 79 cm⁻¹ (48% Rb and 34% N) and 0.37 from that at 63 cm⁻¹ (54% Rb and 31% N). The polar vibrations' mean frequency, weighted by what each adds and taken over inverse squares, is 63 cm⁻¹.", "The lowest optical vibration's kinetic energy is 87% Rb, and the highest one's 76% N and 23% C.", "The structure's symmetry forbids piezoelectricity."]}, "run_times": {"this_property": ["r²SCAN DFPT Γ-point phonons, permittivity and Born charges with their ground state (32 atoms, 36 k-points, further k-points of its own for the field's response): 3.1 min on 16 vCPUs (Intel Xeon).", "r²SCAN DFPT Γ-point phonons with their ground state (32 atoms, 128 k-points): 4.3 min on 16 vCPUs (Intel Xeon).", "Together these used 2.0 vCPU-hours."]}}